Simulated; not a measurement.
{"material": "amorphous SiO₂/largely crystalline HfO₂ with an oxide layer of 75% Zr and 25% Al", "family": "dipole layers between amorphous silica and largely crystalline hafnia", "design": {"dopant": "Zr", "codopant": "Al", "share": 25}, "added_cations_1e14_per_cm2": {"Al": 1.81, "Zr": 5.44}, "method": "Learned potentials made this structure. NEP89 quenched the two films, and PET-MAD relaxed them, and then, with every mass set to 25 u, melted the middle of the stack at 5000 K, held it at 3200 K for 4.5 ps, cooled it to 1400 K in 9 ps and then to 100 K, and relaxed it. r²SCAN at 500 eV (PAW, Γ point, dipole correction) then relaxed it for up to 12 steps, towards 0.12 eV/Å. Atoms tagged 0 stayed where the potentials put them, and those tagged 2 moved as one body. The undoped stacks' and crystalline oxides' values were calculated beforehand in the DFT code, with the same PAW files. A threshold shift is the vacuum step of a blank, which is the same stack with a layer of HfO₂, less this stack's.", "check_against_measurements": "This method missed its check: for six elements, differences between mean shifts were 0.32 V off, where 0.25 was allowed and predicting no change gives 0.44. That supports a large change's direction, and not its size. The other quantities are unchecked. Measured with Al alone, in other stacks: +40 mV for each 10¹⁴/cm² (Suarez-Segovia et al., IEEE Electron Device Letters), and +0.12 V for 0.56 nm of its oxide (Zheng et al., IEEE Transactions on Electron Devices, 2022). No measured shift was compared for Zr.", "limits": "There is no silicon channel, gate metal or fixed charge, and the layer was put at the interface by hand. The potentials have no explicit long-range electrostatics. PET-MAD's energies favour large dipoles more than r²SCAN's do, so it probably exaggerates differences between layers. The slab's free faces can set its gap. The melt's height is fixed by an assumed volume for each oxide, which the added thickness mostly repeats.", "note": "This is one small glass. Its step scatters from glass to glass by 0.6 to 1.2 V, depending on the layer, so only the mean of many is a prediction. A state's shares are as the DFT code divides it among the atoms, and another division would give other shares.", "zero_of_the_shifts": "The blank only adds HfO₂ to HfO₂, which should shift nothing, yet its vacuum step lies 0.26 ± 0.05 V from that of the stack with no layer, for an unknown cause. So the zero of these shifts is unsure by about that much, and those from the blank were mostly more negative than the measured ones. This layer's mean shift is negative from the blank and positive from the stack with no layer, so the calculation doesn't show which way it moves a threshold.", "threshold_shift_of_all_cells_V": {"mean": -0.049, "standard_error": 0.066, "cells": 128, "mean_from_the_stack_with_no_layer": 0.216}, "r2SCAN": {"vacuum_step_hafnia_less_silica_eV": -1.421, "slab_gap_eV": 3.741, "highest_filled_state_shares": {"Si": 0.07, "O": 0.93, "Hf": 0.0, "Al": 0.0, "Zr": 0.0}, "lowest_empty_state_shares": {"Si": 0.0, "O": 0.39, "Hf": 0.58, "Al": 0.0, "Zr": 0.03}, "threshold_shift_V": 0.459, "largest_force_left_eV_per_angstrom": 0.101, "dopants": {"Al": {"effective_coordination_number": 4.11, "oxygen_bond_angstrom": 1.792, "share_of_its_oxygens_on_Si": 0.22, "share_of_its_oxygens_on_Hf": 0.78}, "Zr": {"effective_coordination_number": 4.8, "oxygen_bond_angstrom": 2.075, "share_of_its_oxygens_on_Si": 0.3, "share_of_its_oxygens_on_Hf": 0.5}}, "Si_O_Si_bridges": 41, "oxygens_on_one_Si": 13, "O_O_bonds": 0}, "structure_from_the_learned_potentials": {"cell_angstrom": [10.5, 10.5, 29.0], "elements": "Si O Si O O Si Si O Si O O O O Si O Si O O O O Si O Si O O Si Si Si O O O O Si O O Si O O O Si O O O Si O Si O O O O O O O Si Si O O O O O O O Si Si Si O Si O O Si O O Hf Hf Hf Hf Hf O O O Hf Hf O Hf Hf O O O O O O Hf O O O O O O Hf Hf O Hf O O O O O O Hf O O O Hf O Hf O Hf Hf O O O O O Hf O Hf O O O O O Hf Hf O Hf Hf O O O O O O O O Al O O O Zr O O O O O O Zr O Zr O Al Zr O O Zr Zr O O", "tags": "11110010100100000000010111100001010100101010001010110011000111111111001122212222211122112112121211111212111212122212112122121212122112212111212211111111111111111111111", "positions_angstrom": [[6.754, 4.75, 8.926], [5.648, 9.764, 10.881], [3.428, 2.447, 11.214], [7.687, 9.863, 12.634], [0.617, 8.298, 5.739], [5.634, 7.336, 8.42], [9.376, 2.192, 14.952], [6.863, 6.361, 8.869], [9.57, 7.847, 10.585], [8.092, 10.269, 7.815], [0.619, 5.64, 5.875], [4.763, 7.761, 9.701], [3.835, 1.949, 5.249], [0.667, 4.243, 6.705], [4.625, 6.351, 7.594], [8.202, 0.136, 6.221], [4.425, 3.103, 7.49], [7.179, 9.641, 5.409], [0.771, 4.534, 8.303], [8.822, 2.155, 8.449], [4.677, 1.736, 8.329], [6.134, 3.96, 10.058], [8.435, 2.931, 7.083], [2.868, 9.563, 9.776], [4.802, 4.989, 16.044], [2.002, 5.097, 11.834], [4.667, 1.689, 13.811], [1.352, 7.004, 6.335], [7.817, 1.752, 6.098], [5.42, 7.312, 5.247], [9.778, 3.491, 6.383], [0.364, 8.746, 10.198], [3.579, 0.453, 5.892], [6.222, 8.161, 15.758], [2.006, 3.444, 6.272], [4.183, 8.964, 10.623], [9.753, 10.49, 5.74], [1.272, 7.04, 7.968], [10.429, 0.307, 12.265], [5.799, 8.831, 5.814], [5.164, 0.168, 14.128], [2.869, 7.014, 5.786], [5.803, 2.756, 14.295], [7.788, 0.97, 8.864], [6.238, 1.427, 8.653], [0.658, 9.84, 6.237], [10.036, 2.682, 11.089], [2.009, 0.063, 5.682], [9.77, 6.496, 9.666], [0.725, 9.852, 7.846], [7.956, 0.551, 10.385], [8.076, 8.489, 10.349], [3.978, 0.544, 7.47], [3.627, 3.347, 6.094], [9.748, 3.719, 12.302], [3.83, 1.959, 9.713], [5.976, 8.555, 7.407], [4.214, 4.76, 5.496], [7.401, 4.099, 7.606], [0.716, 4.379, 12.571], [8.686, 4.92, 12.161], [3.166, 4.039, 11.424], [0.54, 1.41, 11.236], [0.735, 5.973, 9.099], [7.282, 9.749, 11.056], [3.671, 8.646, 12.111], [1.277, 9.811, 9.374], [9.109, 2.769, 13.48], [4.566, 9.791, 5.331], [4.319, 6.324, 5.991], [0.771, 0.78, 9.787], [1.63, 5.834, 10.417], [6.994, 4.381, 22.221], [9.581, 2.628, 23.319], [4.331, 9.63, 23.312], [1.951, 2.375, 15.961], [9.583, 9.628, 23.317], [8.434, 0.882, 23.745], [5.584, 6.129, 21.736], [2.863, 6.13, 21.932], [1.747, 4.381, 22.223], [5.494, 6.363, 19.589], [4.372, 8.03, 19.76], [10.264, 2.266, 19.509], [9.58, 6.127, 23.319], [5.625, 4.384, 23.696], [9.715, 6.292, 15.091], [8.386, 2.472, 18.721], [0.374, 7.883, 23.685], [3.698, 6.206, 18.22], [1.476, 9.294, 18.169], [1.747, 7.882, 22.216], [9.45, 0.242, 19.146], [8.433, 4.381, 23.747], [1.224, 8.747, 14.086], [0.374, 4.376, 23.693], [2.023, 1.794, 11.732], [1.35, 0.864, 20.1], [3.967, 4.169, 17.686], [2.029, 8.812, 16.06], [4.06, 0.17, 19.263], [6.996, 7.876, 22.217], [6.809, 7.869, 20.139], [2.86, 2.633, 21.936], [4.869, 4.301, 19.509], [8.114, 2.358, 15.975], [2.108, 4.346, 16.661], [0.336, 2.623, 21.737], [2.412, 0.648, 18.38], [8.115, 6.127, 21.925], [1.691, 7.838, 20.131], [5.581, 2.639, 21.736], [6.997, 0.881, 22.218], [2.86, 9.632, 21.924], [0.103, 9.157, 19.69], [5.623, 0.882, 23.684], [6.517, 2.851, 19.412], [5.718, 9.684, 19.587], [8.434, 7.874, 23.745], [9.206, 5.819, 17.72], [8.11, 2.633, 21.931], [3.184, 7.885, 23.743], [9.46, 7.632, 19.764], [4.331, 2.632, 23.322], [8.323, 8.356, 14.544], [1.745, 0.881, 22.218], [9.0, 8.954, 17.098], [3.184, 0.879, 23.743], [2.073, 0.326, 16.245], [0.333, 9.632, 21.732], [5.624, 7.881, 23.688], [4.72, 7.027, 16.406], [6.552, 3.785, 15.697], [3.183, 4.384, 23.753], [4.332, 6.132, 23.321], [9.209, 5.706, 19.806], [5.583, 9.627, 21.729], [6.644, 0.96, 20.167], [3.324, 2.281, 17.54], [7.365, 4.669, 20.063], [0.34, 6.126, 21.738], [9.619, 0.561, 15.054], [0.374, 0.876, 23.691], [8.107, 9.628, 21.935], [2.682, 7.845, 13.3], [2.438, 6.219, 12.87], [3.653, 8.53, 17.285], [5.9, 3.124, 17.514], [0.313, 5.42, 16.456], [6.511, 7.26, 12.926], [0.057, 4.282, 19.652], [1.299, 7.073, 16.795], [6.375, 6.635, 17.739], [7.356, 5.514, 15.114], [6.695, 10.263, 17.854], [6.267, 8.974, 13.895], [4.552, 1.875, 12.21], [9.829, 9.497, 13.56], [0.109, 3.15, 15.469], [2.876, 7.835, 18.806], [8.243, 6.409, 13.416], [3.28, 2.177, 14.535], [0.744, 1.997, 17.844], [8.42, 0.393, 17.412], [8.104, 7.303, 16.477], [3.545, 7.855, 14.868], [9.618, 7.709, 12.237]]}, "structure_after_r2SCAN": {"cell_angstrom": [10.5, 10.5, 29.0], "elements": "Si O Si O O Si Si O Si O O O O Si O Si O O O O Si O Si O O Si Si Si O O O O Si O O Si O O O Si O O O Si O Si O O O O O O O Si Si O O O O O O O Si Si Si O Si O O Si O O Hf Hf Hf Hf Hf O O O Hf Hf O Hf Hf O O O O O O Hf O O O O O O Hf Hf O Hf O O O O O O Hf O O O Hf O Hf O Hf Hf O O O O O Hf O Hf O O O O O Hf Hf O Hf Hf O O O O O O O O Al O O O Zr O O O O O O Zr O Zr O Al Zr O O Zr Zr O O", "tags": "11110010100100000000010111100001010100101010001010110011000111111111001122212222211122112112121211111212111212122212112122121212122112212111212211111111111111111111111", "positions_angstrom": [[6.794, 4.75, 8.95], [5.754, 9.736, 10.841], [3.553, 2.419, 11.241], [7.815, 9.83, 12.631], [0.617, 8.298, 5.739], [5.634, 7.336, 8.42], [9.671, 2.141, 14.955], [6.863, 6.361, 8.869], [9.681, 7.847, 10.586], [8.092, 10.269, 7.815], [0.619, 5.64, 5.875], [4.792, 7.74, 9.713], [3.835, 1.949, 5.249], [0.667, 4.243, 6.705], [4.625, 6.351, 7.594], [8.202, 0.136, 6.221], [4.425, 3.103, 7.49], [7.179, 9.641, 5.409], [0.771, 4.534, 8.303], [8.822, 2.155, 8.449], [4.677, 1.736, 8.329], [6.244, 3.959, 10.115], [8.435, 2.931, 7.083], [2.957, 9.562, 9.722], [5.116, 4.867, 16.024], [2.148, 5.086, 11.805], [4.905, 1.633, 13.782], [1.352, 7.004, 6.335], [7.817, 1.752, 6.098], [5.42, 7.312, 5.247], [9.778, 3.491, 6.383], [0.471, 8.736, 10.183], [3.579, 0.453, 5.892], [6.547, 8.105, 15.795], [2.006, 3.444, 6.272], [4.263, 8.985, 10.597], [9.753, 10.49, 5.74], [1.272, 7.04, 7.968], [10.59, 0.247, 12.271], [5.799, 8.831, 5.814], [5.332, 0.095, 14.101], [2.869, 7.014, 5.786], [6.1, 2.63, 14.274], [7.788, 0.97, 8.864], [6.238, 1.427, 8.653], [0.658, 9.84, 6.237], [10.191, 2.637, 11.097], [2.009, 0.063, 5.682], [9.845, 6.478, 9.701], [0.725, 9.852, 7.846], [8.012, 0.558, 10.38], [8.194, 8.49, 10.362], [3.978, 0.544, 7.47], [3.627, 3.347, 6.094], [9.916, 3.686, 12.295], [3.871, 1.936, 9.726], [5.976, 8.555, 7.407], [4.214, 4.76, 5.496], [7.401, 4.099, 7.606], [0.868, 4.377, 12.552], [8.832, 4.86, 12.148], [3.295, 4.009, 11.42], [0.692, 1.368, 11.255], [0.793, 5.959, 9.107], [7.382, 9.743, 11.064], [3.746, 8.686, 12.074], [1.362, 9.804, 9.345], [9.34, 2.742, 13.508], [4.566, 9.791, 5.331], [4.319, 6.324, 5.991], [0.906, 0.778, 9.79], [1.742, 5.804, 10.388], [7.484, 4.271, 22.194], [10.072, 2.517, 23.293], [4.821, 9.52, 23.286], [2.258, 2.312, 15.982], [10.074, 9.517, 23.29], [8.925, 0.771, 23.718], [6.075, 6.018, 21.71], [3.353, 6.02, 21.906], [2.238, 4.27, 22.197], [5.925, 6.261, 19.561], [4.831, 7.948, 19.717], [10.685, 2.15, 19.505], [10.071, 6.016, 23.292], [6.115, 4.273, 23.669], [9.968, 6.232, 15.065], [8.796, 2.338, 18.699], [0.865, 7.772, 23.659], [4.081, 6.125, 18.203], [1.927, 9.187, 18.152], [2.238, 7.771, 22.189], [9.897, 0.127, 19.132], [8.923, 4.27, 23.721], [1.495, 8.695, 14.107], [0.864, 4.266, 23.667], [2.163, 1.751, 11.787], [1.814, 0.77, 20.074], [4.32, 4.089, 17.694], [2.408, 8.755, 16.042], [4.526, 0.076, 19.211], [7.487, 7.765, 22.191], [7.276, 7.744, 20.098], [3.35, 2.522, 21.909], [5.267, 4.212, 19.504], [8.428, 2.3, 15.994], [2.426, 4.269, 16.687], [0.826, 2.512, 21.711], [2.863, 0.554, 18.356], [8.605, 6.016, 21.899], [2.16, 7.743, 20.113], [6.072, 2.528, 21.71], [7.488, 0.77, 22.191], [3.35, 9.521, 21.898], [0.563, 9.058, 19.682], [6.114, 0.772, 23.658], [6.928, 2.748, 19.378], [6.183, 9.59, 19.56], [8.924, 7.763, 23.718], [9.592, 5.77, 17.7], [8.6, 2.522, 21.904], [3.674, 7.774, 23.716], [9.93, 7.538, 19.776], [4.821, 2.522, 23.296], [8.571, 8.305, 14.513], [2.235, 0.77, 22.192], [9.4, 8.865, 17.051], [3.674, 0.769, 23.717], [2.451, 0.257, 16.24], [0.823, 9.521, 21.705], [6.115, 7.771, 23.662], [5.076, 6.91, 16.358], [6.852, 3.685, 15.66], [3.674, 4.274, 23.726], [4.823, 6.021, 23.295], [9.624, 5.619, 19.764], [6.074, 9.516, 21.703], [7.104, 0.851, 20.149], [3.688, 2.208, 17.527], [7.794, 4.557, 20.028], [0.83, 6.016, 21.712], [9.916, 0.508, 15.068], [0.864, 0.765, 23.665], [8.597, 9.518, 21.909], [2.918, 7.802, 13.291], [2.626, 6.194, 12.836], [4.05, 8.424, 17.233], [6.263, 3.045, 17.502], [0.646, 5.367, 16.39], [6.686, 7.22, 12.965], [0.434, 4.17, 19.635], [1.642, 7.002, 16.686], [6.748, 6.51, 17.696], [7.612, 5.44, 15.082], [7.129, 10.181, 17.818], [6.485, 8.926, 13.939], [4.721, 1.846, 12.187], [10.096, 9.408, 13.581], [0.422, 3.074, 15.453], [3.328, 7.767, 18.788], [8.428, 6.358, 13.395], [3.552, 2.158, 14.526], [1.122, 1.893, 17.835], [8.851, 0.33, 17.393], [8.451, 7.245, 16.46], [3.897, 7.79, 14.802], [9.792, 7.684, 12.226]]}, "run_times": ["melt and quench of 2 cells with the learned potential PET-MAD, 64 runs (167 atoms): 2,811 to 7,148 s each on 4 vCPUs (AMD EPYC, Intel Xeon).", "r²SCAN relaxation, 128 runs (167 atoms): 130 to 963 s each on 16 vCPUs (AMD EPYC, Intel Xeon).", "HSE06 single point, 4 runs (167 atoms): 444 to 1,041 s each on 16 vCPUs (AMD EPYC, Intel Xeon)."]}